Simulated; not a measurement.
{"formula": "Er2MgSe4", "space_group": "Fd-3m", "property": "point defect", "of": {"defect": "F on Se's site"}, "method": {"name": "HSE06 supercell at one k-point, with the atoms held where r²SCAN+rVV10 left them after a search in PBEsol, and corrected for its size", "program": "VASP 6.6.1, with our DFT code for the band gap and the permittivities, and pydefect 0.10.1 for the correction"}, "notes": ["Charges from +1 to −1 were calculated, in a supercell of 56 atoms whose images lie 11.5 Å apart. There, at one mean-value k-point, away from Γ, VASP relaxed ten defect structures with PBEsol, and then, with r²SCAN+rVV10, the best at each charge that the defect held. A relaxation stops, often at its first step in the second functional, once it is predicted to gain under 4 meV more in the first or 8 meV in the second, and that gain is counted. One that runs out of steps may have up to 50 meV left. The size correction (after Kumagai and Oba) uses a static permittivity of 12.3.", "Only the nearest neighbours are listed, so longer bonds may be left out.", "A shallow level's depth isn't the hybrid's own, since the model takes its mass and permittivity from the study in r²SCAN.", "The remaining notes are on the crystal's structure and ground state.", "Er is calculated as trivalent, with its 4f electrons held in the core, so their moment and levels are left out. Its PAW file is pslibrary's, regenerated with an added f projector that was set by agreement with VASP.", "The gap in r²SCAN+rVV10 is typically 20 to 30% too narrow, by our tests."], "caution": "Some of these results are doubtful; see the notes after them.", "values": {"host_band_gap_eV": 2.18, "stable_charges": [1, 0], "transition_levels": [{"charges": "+1/0", "above_valence_band_eV": 2.15, "below_conduction_band_eV": 0.03, "kind": "shallow donor"}]}, "structure": {"origin_choice": 2, "cell": {"a": 11.488}, "sites": [["Er", "16c", 0, 0, 0], ["Mg", "8b", 0.375, 0.375, 0.375], ["Se", "32e", 0.2452, 0.2452, 0.2452]], "relaxed_in": "r²SCAN+rVV10", "starting_structure": "a calculated one from the Materials Project"}, "ground_state": {"method": "r²SCAN+rVV10", "program": "our DFT code", "energy_above_hull_meV_per_atom": 4, "magnetic_order_without_4f_moments": "none"}, "notes_on_the_results": {"notes": ["VASP then ran HSE06 on two of the defect's structures and on the perfect cell, with the atoms held. Those are the states that were stable in r²SCAN or might become so, and the hybrid hasn't tested any other charge. The valence-band top is the perfect cell's highest level, moved by r²SCAN's step from its k-point to the true top, and the gap of 2.2 eV is HSE06's by our DFT code. The 4f electrons of Er are held in the core, so any band edge, level or trapping that they would bring is left out.", "As the Fermi level rises through the gap, the defect's charge goes from +1 to 0. (+1/0) is shallow: no deeper state of its electron was found, and a hydrogen-like model with a calculated band mass of 0.38 free-electron masses binds it by roughly 0.034 eV. No negative state was found to be stable in the gap.", "Counting from the valence-band top, the study from r²SCAN+rVV10's energies, in the same gap, has (+1/0) shallow, about 0.034 eV from the conduction-band bottom by a hydrogen-like model.", "At a charge of +1, it has 3 Er at 2.36 Å, where Se had 1 Mg at 2.58 Å and 3 Er at 2.82 Å (of which 1 Mg is now 5.11 Å away), and lies 0.9 Å off the site, and one Mg atom has moved 1.6 Å away from the defect's site.", "In HSE06 some of the charge is in a band at a charge of 0, so that state is left out.", "At a charge of −1 the extra electrons spread widely from each of the search's usual starting structures that settled in PBEsol, whose conduction band lies too low. So four distorted starting structures were relaxed again at a k-point where that band lies 0.70 eV higher. None gave a settled structure with those electrons localised in the gap. A DX centre isn't ruled out.", "These further numbers aren't settled. A state at a charge of 0 isn't counted, since some of the charge is in a band. If it is counted, then by HSE06's own states, at +1 and 0, (+1/0) lies 0.36 eV inside the conduction band. The energy of so spread an electron depends on the cell. At its one k-point, the perfect crystal's lowest empty level lies 0.45 eV above the conduction-band bottom, and the electron gains up to 0.09 eV by exchange with itself.", "The remaining notes are on the crystal's structure and ground state.", "Learned potentials relaxed some other structures of this formula and put them higher, and DFT didn't calculate them, so one may still be lower."], "on_the_method": {"known_error": "Twenty donors' levels were 0.13 eV from measured ones on average, but the eight deeper than 0.1 eV were 0.3 off and the worst 1.2."}}, "run_times": {"this_property": ["Our DFT code, r²SCAN single point, 2 runs (14 atoms): 7 s (3×3×3 k-mesh) and 19 s (5×5×5 k-mesh) on 4 vCPUs.", "Our DFT code, r²SCAN single point with band energies, 3 runs (14 atoms): from 10 s (3×3×3 k-mesh, bands at 2 k-points) to 14 s (3×3×3 k-mesh, bands at 22 k-points) on 4 vCPUs, summing to 36 s.", "Our DFT code, HSE06 single point (14 atoms, 3×3×3 k-mesh): 22 s on 16 vCPUs (AMD EPYC).", "Our DFT code, r²SCAN DFPT Γ-point phonons, permittivity and Born charges with their ground state (14 atoms, 4×4×4 k-mesh, 6×6×6 k-mesh for the field's response in a reduced basis): 4.2 min on 16 vCPUs (AMD EPYC).", "pydefect, finite-size charge corrections, 10 runs: 2 to 4 s each on 4 vCPUs, summing to 23 s.", "Its runs, timed or not, include those on the perfect crystal, and the semilocal search for the defect's structures."]}}